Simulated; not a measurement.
{"formula": "Cu2HgSnS4", "space_group": "I-42m", "property": "Mössbauer parameters", "of": {"nucleus": "119Sn"}, "method": {"name": "r²SCAN", "program": "dft", "known_error": "In our tests its isomer shifts missed 27 measured ones by 0.12 mm/s on average, and its splittings were typically a quarter off, and too large for tin(II)."}, "notes": ["The parameters are for atoms at rest. The splitting has the sign of eQVzz, for the excited nucleus's tabulated quadrupole moment Q of −132 mb (Stone, IAEA, INDC(NDS)-0833, 2021).", "The isomer shift is against CaSnO₃ or SnO₂, from the density at the nucleus by a straight line that is fitted to measured shifts. How well it ranks similar crystals hasn't been tested.", "Spin–orbit coupling is left out, which can move the gradients at and beside Hg and Sn. In our tests it moved some heavy elements' by next to nothing, and Bi's in Bi₂Se₃ by over half.", "The remaining notes are on the crystal's structure and ground state.", "r²SCAN puts Cu's and Ag's filled d levels too high, so such a compound's gap is typically 0.6 to 1.1 eV too narrow, and can close."], "structure": {"cell": {"a": 5.587, "c": 10.931}, "sites": [["Cu", "4d", 0, 0.5, 0.25], ["Hg", "2a", 0, 0, 0], ["Sn", "2b", 0, 0, 0.5], ["S", "8i", 0.2399, 0.2399, 0.3588]], "relaxed_in": "r²SCAN", "starting_structure": "a calculated one from the Materials Project"}, "values": {"sites": {"Sn": {"isomer_shift_mm_per_s": 1.66, "quadrupole_splitting_mm_per_s": 0.2, "Vzz_1e21_V_per_m2": -2.47, "asymmetry": 0, "Vzz_axis": "along c"}}}, "ground_state": {"method": "r²SCAN", "program": "dft", "energy_above_hull_meV_per_atom": 6, "magnetic_order": "none"}, "notes_on_the_results": {"notes": ["By Löwdin's projections, Sn's valence shell holds 1.25 s and 1.96 p electrons, of which the p orbital along the axis of Vzz holds 0.65 electrons, and the two across it 0.66 each on average. These counts move charge from anions to cations, so they compare only between sites with like neighbours, and to about 0.03 electron. So small an imbalance says little about the gradient. In a few test crystals an s electron was worth about +3.6 mm/s of shift, and a p electron −0.4."]}, "run_times": {"this_property": ["r²SCAN single point with electric field gradients (8 atoms, 2,304 k-points): 31 s on 16 vCPUs (Intel Xeon).", "r²SCAN single point with electric field gradients (8 atoms, 1,024 k-points): 28 s on 4 vCPUs (AMD EPYC).", "r²SCAN single point (8 atoms, 600 k-points): 22 s on 4 vCPUs (AMD EPYC).", "Together these used 12 vCPU-minutes."]}}